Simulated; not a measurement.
{"formula": "Tl3AsSe3", "space_group": "R3m", "property": "relaxed structure and ground state", "method": {"name": "RPBE", "program": "dft", "in_general": "The crystal is relaxed with density functional theory in a plane-wave PAW code, using RPBE, a GGA functional, with spin. DFT starts from a learned potential's guess (PET-MAD or PET-OMat) where that lies near the starting structure, and from the starting structure too where the guess goes far. A few collinear magnetic orders are tried wherever a moment survives, and the relaxation keeps the starting symmetry unless such an order lowers it. All this is at 0 K, for perfectly ordered crystals, without zero-point energy, spin–orbit coupling, a Hubbard U or long-range dispersion forces.", "caveats": ["Spin–orbit coupling, which is left out, may narrow this gap. In our tests on 202 insulators with thallium, pooled over methods from PBE and r²SCAN to hybrids and G₀W₀, it took 0.15 eV off the gap in the median, and up to 1.0."]}, "structure": {"cell": {"a": 10.716, "c": 8.684}, "sites": [["Tl", "9b", 0.1378, 0.8622, 0], ["As", "3a", 0, 0, 0.4803], ["Se", "9b", 0.1206, 0.8794, 0.3671]], "relaxed_in": "RPBE", "starting_structure": "a calculated one from the Materials Project", "before_relaxation": {"space_group": "R3m", "cell": {"a": 10.11, "c": 7.133}, "sites": [["Tl", "9b", 0.1321, 0.8679, 0], ["As", "3a", 0, 0, 0.5914], ["Se", "9b", 0.1235, 0.8765, 0.4455]]}}, "values": {"volume_Å3_per_atom": 41.13, "density_g_per_cm3": 5.34, "formation_energy_eV_per_atom": -0.329, "band_gap_eV": 1.36, "least_direct_gap_eV": 1.73, "magnetic_order": "none"}, "notes_on_the_results": {"notes": ["Relaxed Tl₃AsSe₃: space group R3m, 7 atoms in the primitive cell, 41.13 Å³ per atom, 5.34 g/cm³", "Neighbours: Tl has 3 Se (2 at 3.19 and 1 at 3.20 Å) [distorted TlSe₃ trigonal pyramid]. As has 3 Se at 2.44 Å [AsSe₃ trigonal pyramid]. Se has 1 As at 2.44 Å and 3 Tl (2 at 3.19 and 1 at 3.20 Å).", "DFT ends in this structure from a learned potential's guess, which lay near the starting structure.", "Formation energy: −0.329 eV per atom, from hcp Tl (space group P6_3/mmc), grey As (space group R-3m) and trigonal Se (space group P3_121).", "Magnetism: no moments survive from a start with parallel spins.", "Band gap (RPBE): 1.36 eV, indirect, from Γ to the zone-boundary point k = (0, 1, 0.5). The least direct gap is 1.73 eV, at the zone-boundary point k = (0, 1, 0.5). Spin–orbit coupling, which is left out, may narrow this gap. In our tests on 202 insulators with thallium, pooled over methods from PBE and r²SCAN to hybrids and G₀W₀, it took 0.15 eV off the gap in the median, and up to 1.0. Here k is in the reciprocal axes of the conventional cell."]}, "run_times": {"this_calculation": ["RPBE single point (7 atoms, 54 k-points, spin-polarised): 15 s on 4 vCPUs (Intel Xeon).", "RPBE relaxation, 3 runs (7 atoms): from 9 s (80 k-points, 2 steps) to 3.6 min (100 k-points, 26 steps) on 4 vCPUs, summing to 4.0 min.", "RPBE single point with band energies, 2 runs (7 atoms, 54 k-points): 6 s (bands at 14 k-points) and 10 s (bands at 40 k-points) on 4 vCPUs (AMD EPYC).", "Together these used 18 vCPU-minutes."]}}